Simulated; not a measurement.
{"formula": "C30H28N6NiO4S2", "space_group": "P-1", "property": "orbital make-up of the electronic states", "method": {"name": "r²SCAN+rVV10, with Löwdin's projections of the states", "program": "our DFT code", "known_error": "In our tests on 61 crystals, our DFT code and VASP agreed within 0.05 eV on a centre and 1 point on a share nine times in ten, but another choice of orbitals often changes a share by 10 to 60% of itself, and typically moves a centre by 0.1 eV, or by 0.3 for an early metal's d and 0.7 for a metal's p."}, "notes": ["Our DFT code projects the states on free atoms' orbitals, made orthogonal by Löwdin's method, and our own script averages over energy, so counts and shares are approximate.", "A shell's centre is the mean energy of the middle 80% of its filled states, over all its element's atoms, and its marks are the means around their 10% and 90% points. Its count includes its share of the bonds, so a formally empty shell has one too.", "Energies are from the valence-band top, and states are counted down to −12 eV. A shell may have gaps between its marks, so its centre is a mean and needn't be a level. Weight in a distant band can pull a mark far out, and the centre too.", "The shares of the highest filled and the lowest empty state are means over any states that are degenerate with them. Those within 0.3 eV can differ, since a flatter band nearby can outweigh that state.", "The rest of the states lies in shells that aren't named, such as most elements' outer s, or in no orbital, as between the atoms. Most metals' empty p shells aren't projected on, so their neighbours' counts and shares take in part of that weight."], "caution": "Some of these results are doubtful; see the notes after them.", "values": {"filled_shells": {"N 2p": {"electrons_per_atom": 3.4, "centre_eV": -5.74, "lower_mark_eV": -10.2, "upper_mark_eV": -1.3}, "H 1s": {"electrons_per_atom": 0.6, "centre_eV": -6.83, "lower_mark_eV": -10.6, "upper_mark_eV": -4.1}, "Ni 3d": {"electrons_per_atom": 8.6, "centre_eV": -1.3, "lower_mark_eV": -3.8, "upper_mark_eV": -0.1}, "C 2p": {"electrons_per_atom": 2.7, "centre_eV": -5.85, "lower_mark_eV": -10.3, "upper_mark_eV": -1.9}, "O 2p": {"electrons_per_atom": 4.3, "centre_eV": -6.03, "lower_mark_eV": -9.9, "upper_mark_eV": -2.6}, "S 3p": {"electrons_per_atom": 4.3, "centre_eV": -2.9, "lower_mark_eV": -6.6, "upper_mark_eV": -0.8}}, "shares_within_0.3_eV_of_the_valence_band_top_percent": {"Ni 3d": 56, "S 3p": 20, "C 2p": 11, "N 2p": 8, "O 2p": 2, "the rest": 4}, "shares_within_0.3_eV_of_the_conduction_band_bottom_percent": {"Ni 3d": 34, "C 2p": 22, "S 3p": 19, "N 2p": 14, "O 2p": 1, "H 1s": 1, "the rest": 9}, "shares_of_the_highest_filled_state_percent": {"Ni 3d": 45, "S 3p": 29, "C 2p": 12, "N 2p": 9, "O 2p": 2, "the rest": 2}, "shares_of_the_lowest_empty_state_percent": {"Ni 3d": 41, "S 3p": 23, "N 2p": 13, "C 2p": 12, "H 1s": 1, "the rest": 10}}, "structure": {"cell": {"a": 6.749, "b": 7.454, "c": 14.082, "alpha": 99.85, "beta": 92.76, "gamma": 103.81}, "sites": [["N", "2i", 0.0435, 0.8466, 0.0907], ["N", "2i", 0.0591, 0.155, 0.8264], ["N", "2i", 0.3506, 0.0811, 0.7639], ["H", "2i", 0.0588, 0.4383, 0.7832], ["H", "2i", 0.0321, 0.12, 0.6487], ["H", "2i", 0.0655, 0.2181, 0.49], ["H", "2i", 0.115, 0.5186, 0.6289], ["H", "2i", 0.2008, 0.0812, 0.2656], ["H", "2i", 0.2349, 0.758, 0.6233], ["H", "2i", 0.2515, 0.7449, 0.016], ["H", "2i", 0.2714, 0.6705, 0.7307], ["H", "2i", 0.2842, 0.7084, 0.4723], ["H", "2i", 0.3186, 0.8146, 0.3168], ["H", "2i", 0.4056, 0.3089, 0.4291], ["H", "2i", 0.4711, 0.0292, 0.7803], ["H", "2i", 0.4701, 0.5909, 0.0579], ["H", "2i", 0.454, 0.6769, 0.8757], ["Ni", "1a", 0, 0, 0], ["C", "2i", 0.0717, 0.5088, 0.1965], ["C", "2i", 0.1181, 0.3632, 0.2348], ["C", "2i", 0.1634, 0.7325, 0.0778], ["C", "2i", 0.1627, 0.663, 0.6693], ["C", "2i", 0.181, 0.1566, 0.6219], ["C", "2i", 0.2015, 0.2135, 0.5329], ["C", "2i", 0.1976, 0.5904, 0.1302], ["C", "2i", 0.2182, 0.0846, 0.8332], ["C", "2i", 0.2882, 0.2946, 0.2075], ["C", "2i", 0.3549, 0.1457, 0.6763], ["C", "2i", 0.3705, 0.5242, 0.1067], ["C", "2i", 0.3922, 0.2628, 0.4979], ["C", "2i", 0.4165, 0.3785, 0.145], ["C", "2i", 0.4351, 0.7479, 0.4473], ["C", "2i", 0.4534, 0.8077, 0.3597], ["O", "2i", 0.0103, 0.2733, 0.2994], ["O", "2i", 0.3275, 0.1478, 0.2438], ["S", "2i", 0.2803, 0.9961, 0.9333]], "relaxed_in": "r²SCAN+rVV10", "starting_structure": "a measured one from the Crystallography Open Database"}, "ground_state": {"method": "r²SCAN+rVV10", "program": "our DFT code", "energy_above_hull_meV_per_atom": 245, "magnetic_order": "none"}, "notes_on_the_results": {"notes": ["What a shell has below the lowest energy that is counted, as in the 2s bands of N, O and F, is left out, so its count can be short. That limit may run through a band here, so the marks and centres of N 2p, H 1s and C 2p may depend on it.", "The remaining notes are on the crystal's structure and ground state.", "Its volume ends 5% smaller than in the measured structure from which it began. The calculation leaves out thermal and zero-point expansion.", "In our tests on crystals of molecules, so narrow a gap in r²SCAN+rVV10 was typically 40 to 50% narrower than HSE06's."]}, "run_times": {"this_property": ["Our DFT code, r²SCAN+rVV10 single point with density of states (71 atoms, 48 k-points, 288-point k-mesh for the density of states): 1.8 min on 16 vCPUs (AMD EPYC)."]}}